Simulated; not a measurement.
{"formula": "C7H8Cu2N16", "space_group": "P-1", "property": "relaxed structure and formation energy", "method": {"name": "r²SCAN+rVV10", "program": "dft", "known_error": "On molecular and organic crystals with hydrogen in our tests, none with a Hubbard U, it put 14 formation energies 0.1 eV per atom below their measured enthalpies, and made volumes 5% too small, on average. Its competing phases and elements may have used any of our builds. Put on one zero, their energies agreed within 0.13 meV per atom in nine of ten, but about one magnetic run in fifty ended in another state."}, "notes": ["The hull is built from a list of measured and predicted phases of these elements, in the same method. Most of those were relaxed by a learned potential and then loosely by DFT, which in a few left the potential's cell as it was.", "In our tests the cohesive energies of 22 transition metals missed by 0.4 eV per atom on average, and a compound carries its elements' errors in proportion.", "The formation energy leaves out zero-point energy, which matters with so much hydrogen.", "The cohesive energy is relative to free atoms, and not to free molecules.", "An organic compound can lie far above the hull and still keep, since its bonds change only over high barriers.", "The groups are judged by their atoms' distances, and leave out bonds to metals.", "A label such as Cu1 counts that element's sites, in the structure's order.", "The formation energy is relative to fcc Cu, graphite, N₂ molecules and H₂ molecules.", "Our list of phases has no other structure of this formula, so none was compared.", "r²SCAN makes azides too stable beside N₂. In our tests without dispersion, 11 metal azides all came out below their measured formation enthalpies (Gray and Waddington, 1956, Proc. R. Soc. Lond. A 235, 106), by 0.5 to 1.1 eV for each N₃ group. So an azide can seem stable though the real one would release energy by giving off N₂.", "Without a U, the gap in r²SCAN+rVV10 of a compound with moments on an open d shell can be several times too narrow.", "r²SCAN+rVV10 can choose the wrong magnetic order, or give one to a crystal that really has none."], "caution": "Some of these results are doubtful; see the notes after them.", "structure": {"cell": {"a": 7.039, "b": 9.718, "c": 11.799, "alpha": 110.93, "beta": 96.98, "gamma": 102.15}, "sites": [["Cu", "2i", 0.1176, 0.3912, 0.1891], ["Cu", "2i", 0.2393, 0.5017, 0.9835], ["C", "2i", 0.1694, 0.9494, 0.7153], ["C", "2i", 0.1837, 0.2163, 0.3603], ["C", "2i", 0.244, 0.8782, 0.8692], ["C", "2i", 0.2489, 0.614, 0.4615], ["C", "2i", 0.2809, 0.4572, 0.5548], ["C", "2i", 0.2975, 0.6093, 0.5781], ["C", "2i", 0.3209, 0.9757, 0.813], ["N", "2i", -0.0095, 0.2004, 0.6515], ["N", "2i", 0.0146, 0.8417, 0.716], ["N", "2i", 0.0347, 0.3384, 0.0051], ["N", "2i", 0.0569, 0.7973, 0.8104], ["N", "2i", 0.0574, 0.7875, 0.072], ["N", "2i", 0.0785, 0.316, 0.7309], ["N", "2i", 0.1719, 0.4405, 0.8055], ["N", "2i", 0.1509, 0.9047, 0.1433], ["N", "2i", 0.206, 0.4734, 0.3719], ["N", "2i", 0.2254, 0.3792, 0.431], ["N", "2i", 0.2714, 0.5775, 0.1703], ["N", "2i", 0.3953, 0.284, 0.1537], ["N", "2i", 0.4098, 0.6774, 0.2458], ["N", "2i", 0.4615, 0.2262, 0.682], ["N", "2i", 0.4634, 0.3108, 0.0768], ["N", "2i", 0.4762, 0.6657, 1.0063], ["H", "2i", 0.1584, 1.0007, 0.6484], ["H", "2i", 0.1926, 0.16, 0.4249], ["H", "2i", 0.2895, 0.1936, 0.3006], ["H", "2i", 0.2403, 0.7103, 0.4378], ["H", "2i", 0.3138, 0.8609, 0.9476], ["H", "2i", 0.3069, 0.3999, 0.6158], ["H", "2i", 0.3408, 0.703, 0.6677], ["H", "2i", 0.4667, 0.0543, 0.8387]], "relaxed_in": "r²SCAN+rVV10", "before_relaxation": {"source": "a measured one from the Crystallography Open Database", "space_group": "P-1", "cell": {"a": 7.407, "b": 9.847, "c": 11.904, "alpha": 110.76, "beta": 97.63, "gamma": 103.77}, "sites": [["Cu", "2i", 0.1147, 0.3985, 0.186], ["Cu", "2i", 0.238, 0.5, 0.9804], ["C", "2i", 0.1599, 0.9484, 0.7215], ["C", "2i", 0.1813, 0.2254, 0.3597], ["C", "2i", 0.2351, 0.8745, 0.8694], ["C", "2i", 0.2592, 0.6206, 0.4577], ["C", "2i", 0.2796, 0.4686, 0.5524], ["C", "2i", 0.3032, 0.6178, 0.5739], ["C", "2i", 0.3054, 0.9751, 0.8169], ["N", "2i", 0.0019, 0.2032, 0.6439], ["N", "2i", 0.011, 0.8363, 0.7182], ["N", "2i", 0.0385, 0.3377, 0.0028], ["N", "2i", 0.0551, 0.7902, 0.8105], ["N", "2i", 0.0593, 0.7875, 0.0758], ["N", "2i", 0.0708, 0.3191, 0.7254], ["N", "2i", 0.1433, 0.4469, 0.8046], ["N", "2i", 0.1576, 0.9006, 0.1481], ["N", "2i", 0.2123, 0.4807, 0.3694], ["N", "2i", 0.2244, 0.388, 0.4296], ["N", "2i", 0.2803, 0.5753, 0.1654], ["N", "2i", 0.4005, 0.2829, 0.1531], ["N", "2i", 0.4202, 0.6741, 0.2404], ["N", "2i", 0.4509, 0.2321, 0.6884], ["N", "2i", 0.4678, 0.3142, 0.0807], ["N", "2i", 0.4726, 0.6583, 0.9992], ["H", "2i", 0.147, 0.993, 0.675], ["H", "2i", 0.194, 0.176, 0.418], ["H", "2i", 0.26, 0.209, 0.307], ["H", "2i", 0.262, 0.701, 0.438], ["H", "2i", 0.281, 0.859, 0.93], ["H", "2i", 0.288, 0.414, 0.6], ["H", "2i", 0.339, 0.688, 0.642], ["H", "2i", 0.421, 0.045, 0.839]]}}, "values": {"formation_energy_eV_per_atom": 0.268, "energy_above_hull_meV_per_atom": 419, "cohesive_energy_eV_per_atom": 4.51, "band_gap_eV": 0.93, "gap_is_direct": true, "least_direct_gap_eV": 0.93, "density_g_per_cm3": 2.05, "volume_Å3_per_atom": 10.9, "magnetic_order": "ferrimagnetic", "kind_of_order_is_decided_in_this_method": false, "net_moment_μB_per_formula_unit": 0.0, "covalent_groups_of_non_metals_per_formula_unit": {"C7H8N4": 1, "N3": 4}, "dimensions_of_bonding": 0, "is_polar": false, "nearest_neighbours_Å": {"C–H": 1.08, "N–N": 1.14, "C–N": 1.34, "Cu–N": 1.93}, "neighbours": {"Cu1": "10 N (4 at 1.98 to 2.02, 1 at 2.41 and 5 at 2.86 to 2.91 Å) [1 more N at 3.02 Å]", "Cu2": "5 N (4 at 1.93 to 2.02 and 1 at 2.71 Å) [CuN₄ square, angles 77 to 101°; 3 more N at 2.81 to 2.85 Å]", "C1, C3, C4 and C5": "1 H at 1.08 Å, 1 N at 1.34 to 1.35 Å and 1 C at 1.38 to 1.40 Å (N–C–C 107 to 111°)", "C2": "2 H at 1.09 Å (111° apart) and 2 N at 1.44 and 1.45 Å (N–C–N 110°)", "C6 and C7": "1 H at 1.08 Å and 2 C at 1.38 to 1.40 Å (C–C–C 105°)", "N1, N8 and N14": "1 N at 1.14 to 1.16 Å", "N2 and N10": "2 C at 1.34 to 1.45 Å and 1 N at 1.35 Å", "N3": "1 N at 1.21 Å and 3 Cu (2 at 2.02 and 1 at 2.71 Å)", "N4 and N9": "1 C at 1.34 Å, 1 N at 1.35 Å (C–N–N 106°) and 1 Cu at 1.98 Å", "N5, N6, N13 and N15": "2 N at 1.14 to 1.21 Å (174 to 179° apart)", "N7": "1 N at 1.20 Å and 2 Cu at 1.93 and 2.86 Å", "N11": "1 N at 1.21 Å and 2 Cu at 2.00 and 2.02 Å", "N12": "1 N at 1.16 Å and 1 Cu at 2.41 Å (N–N–Cu 111°)", "N16": "1 N at 1.19 Å and 1 Cu at 1.96 Å (N–N–Cu 124°)", "H1, H2, H3, H4, H5, H6, H7 and H8": "1 C at 1.08 to 1.09 Å"}, "shortest_distances_of_other_pairs_Å": {"Cu–C": 3.05, "Cu–Cu": 3.12}, "lowest_mixture_of_other_formulas": [{"formula": "C3H6N6", "space_group": "P2_1/c", "share_of_atoms": 0.606, "formation_energy_eV_per_atom": -0.23}, {"formula": "N2", "space_group": "P4_2/mnm", "share_of_atoms": 0.242, "formation_energy_eV_per_atom": -0.047, "structure_is_from": "the Materials Project"}, {"formula": "C", "share_of_atoms": 0.091}, {"formula": "Cu", "share_of_atoms": 0.061}], "energy_above_that_mixture_meV_per_atom": 419}, "measured": ["Measured at an unlisted temperature: a = 7.407 Å, b = 9.847 Å, c = 11.904 Å, α = 110.76°, β = 97.63° and γ = 103.77° (Inorganic Chemistry, 2001; COD 4319941). The relaxed volume is 6.0% smaller. In the measured cell, the relaxed fractional coordinates put every atom but H within 0.24 Å of its measured place, and every H within 0.37 Å. A measured place of H is often rough, above all where it was found with X-rays, which hardly see H and put it too near the atom that it is bonded to."], "notes_on_the_results": {"notes": ["DFT reaches this structure both by itself and after a learned potential has taken the relaxation's first steps. No distortion of lower symmetry was looked for, except any that an order of spins or orbitals brings, so the crystal may be unstable against one.", "Some of its opposed spins lie within one molecule or ion, so they may only be paired there, with no long-range order.", "Its volume ends 6% smaller than in the measured structure from which it began. The calculation leaves out thermal and zero-point expansion.", "Through its 10 N, Cu1 shares edges with 2 Cu. Through its 5 N, Cu2 shares edges with 3 Cu. That count leaves out C.", "The strongest bonds, judged by their lengths, form separate Cu₄C₁₄N₃₂H₁₆ groups, and the shortest contact between those is N–H at 2.31 Å. Between atoms other than H it is Cu–N at 2.71 Å.", "The magnetic order is undecided, since the lowest states are too close to rank with confidence.", "The band gap is direct, at the zone-boundary point k = (0, 0.5, 0). Both edges of the gap belong to the spin of the negative moments. The conduction bands are as low at the zone-boundary point k = (0.5, 0, −0.5), to within 0.01 eV. Here k is in the reciprocal axes of the conventional cell."]}, "run_times": {"relaxation_and_ground_state": ["The learned potential PET-MAD, first guess at the structure, which DFT may not use (66 atoms): 56 s on 4 vCPUs (AMD EPYC).", "r²SCAN+rVV10 single point, 45 runs: from 14 s (66 atoms, 24 k-points, spin-polarised, light settings) to 1.9 min (66 atoms, 96 k-points, spin-polarised) on 16 vCPUs, summing to 26 min.", "r²SCAN+rVV10 relaxation, 10 runs (spin-polarised): from 58 s (66 atoms, 72 k-points, 2 steps) to 4.5 min (132 atoms, 18 k-points, 15 steps) on 16 vCPUs (Intel Xeon), summing to 23 min.", "r²SCAN+rVV10 single point with band energies, 3 runs (66 atoms, 72 k-points, spin-polarised): from 67 s (bands at 15 k-points) to 3.7 min (bands at 152 k-points) on 16 vCPUs (Intel Xeon), summing to 6.5 min.", "Together these used 15 vCPU-hours."]}}